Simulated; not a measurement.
{"formula": "V4PdPt5", "space_group": "P4/mmm", "property": "altermagnetism and spin splitting", "method": {"name": "r²SCAN", "program": "dft", "known_error": "Its classing of a given order agreed with a second analysis for all 137 antiferromagnets in our tests, so it is as sure as the calculated order and structure."}, "notes": ["In the calculated order, spins are opposed in all of the V1–V1 pairs at 2.72 Å and in all of the V2–V2 pairs at 2.72 Å. An element's sites are numbered as they come in the structure. The real crystal's pattern can be another.", "The values leave out spin–orbit coupling."], "caution": "The crystal's structure or ground state is in some doubt; see the notes after the results.", "values": {"is_altermagnet": false, "largest_spin_moment_within_a_sphere_μB": 1.11}, "structure": {"cell": {"a": 2.716, "c": 19.48}, "sites": [["V", "2g", 0, 0, 0.2023], ["V", "2g", 0, 0, 0.4006], ["Pd", "1a", 0, 0, 0], ["Pt", "1d", 0.5, 0.5, 0.5], ["Pt", "2h", 0.5, 0.5, 0.1081], ["Pt", "2h", 0.5, 0.5, 0.3014]], "relaxed_in": "r²SCAN", "starting_structure": "a calculated one from the Alexandria database"}, "ground_state": {"method": "r²SCAN", "program": "dft", "energy_above_hull_meV_per_atom": 37, "magnetic_order": "antiferromagnetic"}, "notes_on_the_results": {"notes": ["It isn't an altermagnet, since a translation takes one spin's atoms to the other's, which makes the two spins' bands the same at every k-point. None of the orders that were searched is one.", "The remaining notes are on the crystal's structure and ground state.", "Only some starts reach its moments, and DFT often gives such a metal moments that the real one lacks, so this one's may not be real."]}}